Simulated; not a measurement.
{"material": "amorphous Zr₀.₈Sc₀.₂O₁.₁₆N₀.₅ on GaN", "family": "amorphous insulators on GaN and silicon carbide", "design": {"channel": "GaN", "host": "Zr", "guest": "Sc", "share": 0.2, "nitrogen": 0.3}, "what": "one periodic stack of amorphous Zr₀.₈Sc₀.₂O₁.₁₆N₀.₅ and GaN(0001), with two interfaces", "formula": "Ga120Sc8Zr32H18N142O52", "method": "Quenched from the melt with the learned potential PET-MAD, and partly relaxed in r²SCAN with the channel's inner planes held. The barriers use this stack's line-up, HSE06 edges for the channel, and dielectric-dependent PBE0 edges for the vibrating glass. The channel is two mirrored halves, whose backs are capped with hydrogen and face each other across a gap.", "check_against_measurements": {"summary": "Barriers for holes were compared with 18 photoemission values from three groups, mostly of simple oxides on GaN. A change of insulator within one group's values was 0.63 eV off, against 1.03 eV for predicting no change, but among the metal oxides alone it was hardly better than predicting no change. Barriers for electrons failed the same check (1.6 eV off, no better than no change), and oxynitrides, the interface's own dipole and the other properties are unchecked.", "properties": {"barrier for holes": {"bar": "missed, with an error in a change of 0.63 eV, where 0.5 was allowed and predicting no change gives 1.03", "least_change_taken_as_resolved": "0.65 eV"}}, "failed": {"barrier for electrons": "an error in a change of 1.63 eV, against a bar of 0.50 and 1.60 for predicting no change"}}, "known_limit": "Against 12 measured cases on GaN and SiC, ten of this method's conduction edges were within about 0.8 eV, as often high as low. MgO's was about 3 eV too low, and that of an oxide of Al and Ti 1.5 eV too high. So a change in the barrier for electrons between insulators was no better than predicting none.", "caveats": ["By our own rule, a cell is partly crystallised if its cations' strongest Bragg peak is over half a perfect crystal's. Glassy ones have 0.15 to 0.4 of it, and some lie between.", "The hybrid's gaps of these glasses can miss those of real films by about 2 eV either way. Silica's is 9.9 eV against a measured 8.9 (Afanas'ev and Stesmans, 2000), and MgO's barriers on GaN are 2.3 eV for holes and 0.1 for electrons, against a measured 1.2 and 2.8 (Supardan and colleagues, 2019)."], "against_photoemission": "This very pair wasn't compared. In the check's ZrO₂ on GaN, the insulator's conduction edge over the channel's valence edge is 0.32 eV below one group's measured value, and the barrier for holes is 0.75 eV above one group's measured value. Nitrogen moves the valence edge, and this design may miss by another amount.", "quench_ps": 13.8, "partly_crystallised": false, "strongest_bragg_peak_of_the_cations": 0.234, "barriers_ev": {"electrons": 0.808, "holes": -0.109}, "r2scan_gap_at_one_k_point_ev": 2.041, "largest_force_left_ev_angstrom": 0.096, "structure_from_learned_potential": {"lattice_angstrom": [[9.567, 5.524, 0.0], [-9.567, 5.524, 0.0], [0.0, 0.0, 44.629]], "sites_fractional": [["Ga", 0.0011, 0.508, 0.6311], ["Ga", 0.1614, 0.8354, 0.626], ["Ga", 0.9965, 0.0051, 0.6299], ["Ga", 0.1652, 0.3414, 0.628], ["Ga", 0.3278, 0.6717, 0.6253], ["Ga", 0.3278, 0.1731, 0.6284], ["Ga", 0.4994, 0.5049, 0.6262], ["Ga", 0.6637, 0.8388, 0.6281], ["Ga", 0.4958, 0.0058, 0.6272], ["Ga", 0.6641, 0.3364, 0.6325], ["Ga", 0.8329, 0.6721, 0.6295], ["Ga", 0.833, 0.1725, 0.6295], ["N", 0.1603, 0.6689, 0.6127], ["N", 0.3289, 0.0057, 0.6139], ["N", 0.1627, 0.1729, 0.614], ["N", 0.3325, 0.5052, 0.6137], ["N", 0.4973, 0.839, 0.6135], ["N", 0.4995, 0.3359, 0.6146], ["N", 0.6673, 0.6727, 0.6143], ["N", 0.83, 0.0052, 0.6143], ["N", 0.665, 0.172, 0.6154], ["N", 0.8309, 0.5031, 0.6162], ["N", 0.9952, 0.8383, 0.6142], ["N", 0.9982, 0.3405, 0.6151], ["Ga", 0.1647, 0.6661, 0.5696], ["Ga", 0.3329, 0.0009, 0.5701], ["Ga", 0.1659, 0.1671, 0.5705], ["Ga", 0.333, 0.4999, 0.5698], ["Ga", 0.5004, 0.8344, 0.5699], ["Ga", 0.5007, 0.3329, 0.5707], ["Ga", 0.6677, 0.6679, 0.5704], ["Ga", 0.8335, 0.0011, 0.5707], ["Ga", 0.6671, 0.1681, 0.5711], ["Ga", 0.833, 0.5, 0.5717], ["Ga", 0.9985, 0.834, 0.5705], ["Ga", 0.9996, 0.3344, 0.5709], ["N", 0.0, 0.5, 0.5561], ["N", 0.1667, 0.8333, 0.5561], ["N", 0.0, 0.0, 0.5561], ["N", 0.1667, 0.3333, 0.5561], ["N", 0.3333, 0.6667, 0.5561], ["N", 0.3333, 0.1667, 0.5561], ["N", 0.5, 0.5, 0.5561], ["N", 0.6667, 0.8333, 0.5561], ["N", 0.5, 0.0, 0.5561], ["N", 0.6667, 0.3333, 0.5561], ["N", 0.8333, 0.6667, 0.5561], ["N", 0.8333, 0.1667, 0.5561], ["Ga", 0.0, 0.5, 0.5123], ["Ga", 0.1667, 0.8333, 0.5123], ["Ga", 0.0, 0.0, 0.5123], ["Ga", 0.1667, 0.3333, 0.5123], ["Ga", 0.3333, 0.6667, 0.5123], ["Ga", 0.3333, 0.1667, 0.5123], ["Ga", 0.5, 0.5, 0.5123], ["Ga", 0.6667, 0.8333, 0.5123], ["Ga", 0.5, 0.0, 0.5123], ["Ga", 0.6667, 0.3333, 0.5123], ["Ga", 0.8333, 0.6667, 0.5123], ["Ga", 0.8333, 0.1667, 0.5123], ["N", 0.1667, 0.6667, 0.498], ["N", 0.3333, 1.0, 0.498], ["N", 0.1667, 0.1667, 0.498], ["N", 0.3333, 0.5, 0.498], ["N", 0.5, 0.8333, 0.498], ["N", 0.5, 0.3333, 0.498], ["N", 0.6667, 0.6667, 0.498], ["N", 0.8333, 1.0, 0.498], ["N", 0.6667, 0.1667, 0.498], ["N", 0.8333, 0.5, 0.498], ["N", 0.0, 0.8333, 0.498], ["N", 1.0, 0.3333, 0.498], ["Ga", 0.1667, 0.6667, 0.4541], ["Ga", 0.3333, 1.0, 0.4541], ["Ga", 0.1667, 0.1667, 0.4541], ["Ga", 0.3333, 0.5, 0.4541], ["Ga", 0.5, 0.8333, 0.4541], ["Ga", 0.5, 0.3333, 0.4541], ["Ga", 0.6667, 0.6667, 0.4541], ["Ga", 0.8333, 1.0, 0.4541], ["Ga", 0.6667, 0.1667, 0.4541], ["Ga", 0.8333, 0.5, 0.4541], ["Ga", 0.0, 0.8333, 0.4541], ["Ga", 1.0, 0.3333, 0.4541], ["N", 0.0, 0.5, 0.4398], ["N", 0.1667, 0.8333, 0.4398], ["N", 0.0, 0.0, 0.4398], ["N", 0.1667, 0.3333, 0.4398], ["N", 0.3333, 0.6667, 0.4398], ["N", 0.3333, 0.1667, 0.4398], ["N", 0.5, 0.5, 0.4398], ["N", 0.6667, 0.8333, 0.4398], ["N", 0.5, 0.0, 0.4398], ["N", 0.6667, 0.3333, 0.4398], ["N", 0.8333, 0.6667, 0.4398], ["N", 0.8333, 0.1667, 0.4398], ["Ga", 0.0, 0.5, 0.3959], ["Ga", 0.1667, 0.8333, 0.3959], ["Ga", 0.0, 0.0, 0.3959], ["Ga", 0.1667, 0.3333, 0.3959], ["Ga", 0.3333, 0.6667, 0.3959], ["Ga", 0.3333, 0.1667, 0.3959], ["Ga", 0.5, 0.5, 0.3959], ["Ga", 0.6667, 0.8333, 0.3959], ["Ga", 0.5, 0.0, 0.3959], ["Ga", 0.6667, 0.3333, 0.3959], ["Ga", 0.8333, 0.6667, 0.3959], ["Ga", 0.8333, 0.1667, 0.3959], ["N", 0.1667, 0.6667, 0.3816], ["N", 0.3333, 1.0, 0.3816], ["N", 0.1667, 0.1667, 0.3816], ["N", 0.3333, 0.5, 0.3816], ["N", 0.5, 0.8333, 0.3816], ["N", 0.5, 0.3333, 0.3816], ["N", 0.6667, 0.6667, 0.3816], ["N", 0.8333, 1.0, 0.3816], ["N", 0.6667, 0.1667, 0.3816], ["N", 0.8333, 0.5, 0.3816], ["N", 0.0, 0.8333, 0.3816], ["N", 1.0, 0.3333, 0.3816], ["H", 0.3333, 1.0, 0.3587], ["H", 0.1667, 0.1667, 0.3587], ["H", 0.3333, 0.5, 0.3587], ["H", 0.5, 0.8333, 0.3587], ["H", 0.6667, 0.6667, 0.3587], ["H", 0.6667, 0.1667, 0.3587], ["H", 0.8333, 0.5, 0.3587], ["H", 0.0, 0.8333, 0.3587], ["H", 1.0, 0.3333, 0.3587], ["Ga", 0.0016, 0.4982, 0.0083], ["Ga", 0.1665, 0.8316, 0.9979], ["Ga", 0.0027, 0.0009, 0.9969], ["Ga", 0.1687, 0.3312, 0.0015], ["Ga", 0.3404, 0.6642, 0.0007], ["Ga", 0.3372, 0.166, 0.0015], ["Ga", 0.507, 0.4994, 0.0007], ["Ga", 0.6728, 0.833, 0.0013], ["Ga", 0.5025, 0.9974, 0.0008], ["Ga", 0.6679, 0.3295, 0.0035], ["Ga", 0.8368, 0.6624, 0.9986], ["Ga", 0.836, 0.1654, 0.997], ["N", 0.1709, 0.6662, 0.0138], ["N", 0.334, 0.9965, 0.014], ["N", 0.1675, 0.1635, 0.0144], ["N", 0.3365, 0.4974, 0.0148], ["N", 0.5036, 0.8321, 0.015], ["N", 0.5018, 0.3311, 0.0158], ["N", 0.6735, 0.665, 0.015], ["N", 0.8396, 0.003, 0.0133], ["N", 0.6706, 0.1626, 0.0147], ["N", 0.8353, 0.4982, 0.0161], ["N", 0.0005, 0.8329, 0.0125], ["N", 0.0008, 0.3303, 0.0145], ["Ga", 0.1693, 0.6691, 0.0588], ["Ga", 0.3336, 0.9996, 0.058], ["Ga", 0.1661, 0.165, 0.0581], ["Ga", 0.3342, 0.4998, 0.0584], ["Ga", 0.501, 0.8337, 0.0585], ["Ga", 0.4995, 0.3331, 0.059], ["Ga", 0.6678, 0.6665, 0.0583], ["Ga", 0.8349, 0.0008, 0.0574], ["Ga", 0.6675, 0.1653, 0.0583], ["Ga", 0.8321, 0.5006, 0.0597], ["Ga", 0.9997, 0.8338, 0.057], ["Ga", 0.9995, 0.3305, 0.0591], ["N", 0.0, 0.5, 0.0725], ["N", 0.1667, 0.8333, 0.0725], ["N", 0.0, 0.0, 0.0725], ["N", 0.1667, 0.3333, 0.0725], ["N", 0.3333, 0.6667, 0.0725], ["N", 0.3333, 0.1667, 0.0725], ["N", 0.5, 0.5, 0.0725], ["N", 0.6667, 0.8333, 0.0725], ["N", 0.5, 0.0, 0.0725], ["N", 0.6667, 0.3333, 0.0725], ["N", 0.8333, 0.6667, 0.0725], ["N", 0.8333, 0.1667, 0.0725], ["Ga", 0.0, 0.5, 0.1164], ["Ga", 0.1667, 0.8333, 0.1164], ["Ga", 0.0, 0.0, 0.1164], ["Ga", 0.1667, 0.3333, 0.1164], ["Ga", 0.3333, 0.6667, 0.1164], ["Ga", 0.3333, 0.1667, 0.1164], ["Ga", 0.5, 0.5, 0.1164], ["Ga", 0.6667, 0.8333, 0.1164], ["Ga", 0.5, 0.0, 0.1164], ["Ga", 0.6667, 0.3333, 0.1164], ["Ga", 0.8333, 0.6667, 0.1164], ["Ga", 0.8333, 0.1667, 0.1164], ["N", 0.1667, 0.6667, 0.1307], ["N", 0.3333, 1.0, 0.1307], ["N", 0.1667, 0.1667, 0.1307], ["N", 0.3333, 0.5, 0.1307], ["N", 0.5, 0.8333, 0.1307], ["N", 0.5, 0.3333, 0.1307], ["N", 0.6667, 0.6667, 0.1307], ["N", 0.8333, 1.0, 0.1307], ["N", 0.6667, 0.1667, 0.1307], ["N", 0.8333, 0.5, 0.1307], ["N", 0.0, 0.8333, 0.1307], ["N", 1.0, 0.3333, 0.1307], ["Ga", 0.1667, 0.6667, 0.1746], ["Ga", 0.3333, 1.0, 0.1746], ["Ga", 0.1667, 0.1667, 0.1746], ["Ga", 0.3333, 0.5, 0.1746], ["Ga", 0.5, 0.8333, 0.1746], ["Ga", 0.5, 0.3333, 0.1746], ["Ga", 0.6667, 0.6667, 0.1746], ["Ga", 0.8333, 1.0, 0.1746], ["Ga", 0.6667, 0.1667, 0.1746], ["Ga", 0.8333, 0.5, 0.1746], ["Ga", 0.0, 0.8333, 0.1746], ["Ga", 1.0, 0.3333, 0.1746], ["N", 0.0, 0.5, 0.1889], ["N", 0.1667, 0.8333, 0.1889], ["N", 0.0, 0.0, 0.1889], ["N", 0.1667, 0.3333, 0.1889], ["N", 0.3333, 0.6667, 0.1889], ["N", 0.3333, 0.1667, 0.1889], ["N", 0.5, 0.5, 0.1889], ["N", 0.6667, 0.8333, 0.1889], ["N", 0.5, 0.0, 0.1889], ["N", 0.6667, 0.3333, 0.1889], ["N", 0.8333, 0.6667, 0.1889], ["N", 0.8333, 0.1667, 0.1889], ["Ga", 0.0, 0.5, 0.2328], ["Ga", 0.1667, 0.8333, 0.2328], ["Ga", 0.0, 0.0, 0.2328], ["Ga", 0.1667, 0.3333, 0.2328], ["Ga", 0.3333, 0.6667, 0.2328], ["Ga", 0.3333, 0.1667, 0.2328], ["Ga", 0.5, 0.5, 0.2328], ["Ga", 0.6667, 0.8333, 0.2328], ["Ga", 0.5, 0.0, 0.2328], ["Ga", 0.6667, 0.3333, 0.2328], ["Ga", 0.8333, 0.6667, 0.2328], ["Ga", 0.8333, 0.1667, 0.2328], ["N", 0.1667, 0.6667, 0.2471], ["N", 0.3333, 1.0, 0.2471], ["N", 0.1667, 0.1667, 0.2471], ["N", 0.3333, 0.5, 0.2471], ["N", 0.5, 0.8333, 0.2471], ["N", 0.5, 0.3333, 0.2471], ["N", 0.6667, 0.6667, 0.2471], ["N", 0.8333, 1.0, 0.2471], ["N", 0.6667, 0.1667, 0.2471], ["N", 0.8333, 0.5, 0.2471], ["N", 0.0, 0.8333, 0.2471], ["N", 1.0, 0.3333, 0.2471], ["H", 0.3333, 1.0, 0.27], ["H", 0.1667, 0.1667, 0.27], ["H", 0.3333, 0.5, 0.27], ["H", 0.5, 0.8333, 0.27], ["H", 0.6667, 0.6667, 0.27], ["H", 0.6667, 0.1667, 0.27], ["H", 0.8333, 0.5, 0.27], ["H", 0.0, 0.8333, 0.27], ["H", 1.0, 0.3333, 0.27], ["N", 0.5854, 0.5112, 0.7278], ["N", 0.7923, 0.596, 0.8981], ["Sc", 0.5338, 0.745, 0.751], ["O", 0.5088, 0.0019, 0.9586], ["O", 0.7524, 0.0099, 0.8373], ["Zr", 0.7836, 0.4059, 0.8703], ["O", 0.0279, 0.6225, 0.8535], ["Zr", 0.2363, 0.8837, 0.7569], ["O", 0.2549, 0.4986, 0.8498], ["N", 0.6216, 0.2962, 0.9026], ["N", 0.8531, 0.7543, 0.784], ["O", 0.4194, 0.9907, 0.7839], ["O", 0.8562, 0.7939, 0.8453], ["O", 0.8371, 0.6828, 0.6731], ["Sc", 0.8268, 0.0098, 0.6927], ["O", 0.6722, 0.3253, 0.9625], ["O", 0.7497, 0.1898, 0.7281], ["O", 0.4645, 0.9893, 0.6692], ["N", 0.9937, 0.029, 0.6715], ["O", 0.1454, 0.9887, 0.7775], ["Zr", 0.546, 0.3371, 0.8168], ["O", 0.8503, 0.6174, 0.9587], ["Zr", 0.9827, 0.6512, 0.9227], ["N", 0.1768, 0.6934, 0.7279], ["N", 0.1828, 0.6803, 0.9036], ["O", 0.0994, 0.1859, 0.8385], ["Sc", 0.8886, 0.8509, 0.8877], ["N", 0.6335, 0.2369, 0.8399], ["Zr", 0.9273, 0.2017, 0.8258], ["Zr", 0.1956, 0.0899, 0.8175], ["N", 0.8464, 0.1793, 0.9541], ["Zr", 0.6681, 0.1702, 0.9369], ["O", 0.1645, 0.3259, 0.9598], ["O", 0.985, 0.1064, 0.7284], ["N", 0.8781, 0.5341, 0.7301], ["Sc", 0.5622, 0.982, 0.8119], ["O", 0.9937, 0.3332, 0.7906], ["Zr", 0.1935, 0.5358, 0.7001], ["O", 0.3576, 0.1797, 0.8497], ["O", 0.9086, 0.0361, 0.7876], ["O", 0.7187, 0.5081, 0.8407], ["Zr", 0.6321, 0.9059, 0.8777], ["Zr", 0.4994, 0.1252, 0.8738], ["O", 0.3106, 0.2846, 0.7243], ["O", 0.6802, 0.8181, 0.9609], ["Zr", 0.5377, 0.6815, 0.9354], ["Zr", 0.1479, 0.1958, 0.6927], ["N", 0.6519, 0.8382, 0.6711], ["Zr", 0.3304, 0.3442, 0.938], ["Sc", 0.434, 0.5955, 0.8151], ["O", 0.3818, 0.0511, 0.7285], ["N", 0.1669, 0.8273, 0.9557], ["Zr", 0.7376, 0.5398, 0.762], ["Zr", 0.2011, 0.0086, 0.9312], ["Zr", 0.2855, 0.341, 0.8694], ["Zr", 0.4966, 0.3513, 0.693], ["O", 0.026, 0.0267, 0.9541], ["Zr", 0.903, 0.2, 0.7557], ["Zr", 0.3352, 0.82, 0.9328], ["Zr", 0.5696, 0.1328, 0.7537], ["Zr", 0.03, 0.5372, 0.7598], ["Zr", 0.4792, 0.8297, 0.6899], ["O", 0.588, 0.7261, 0.847], ["Zr", 0.9456, 0.9152, 0.7523], ["N", 0.0144, 0.5223, 0.6745], ["O", 0.3406, 0.2617, 0.795], ["O", 0.3113, 0.6818, 0.6662], ["O", 0.0579, 0.8493, 0.9009], ["O", 0.0789, 0.878, 0.7255], ["O", 0.6853, 0.7649, 0.8995], ["N", 0.0346, 0.3881, 0.7298], ["O", 0.1788, 0.3677, 0.671], ["O", 0.9276, 0.3339, 0.8555], ["Sc", 0.3047, 0.0028, 0.6869], ["N", 0.3162, 0.1809, 0.6715], ["O", 0.5773, 0.5358, 0.7923], ["O", 0.9292, 0.4528, 0.9075], ["O", 0.3588, 0.5412, 0.7724], ["O", 0.7151, 0.125, 0.7838], ["O", 0.335, 0.1778, 0.9593], ["O", 0.1391, 0.899, 0.8358], ["O", 0.1331, 0.3506, 0.9005], ["O", 0.3684, 0.6761, 0.9594], ["O", 0.879, 0.5206, 0.7917], ["O", 0.2212, 0.1828, 0.9063], ["Zr", 0.7537, 0.8414, 0.8109], ["O", 0.1507, 0.8351, 0.6676], ["Zr", 0.9664, 0.7003, 0.8177], ["Zr", 0.4147, 0.4017, 0.7597], ["N", 0.5632, 0.8045, 0.7951], ["O", 0.417, 0.642, 0.7133], ["O", 0.5313, 0.9091, 0.7319], ["O", 0.6519, 0.0782, 0.8964], ["N", 0.3363, 0.9784, 0.9046], ["Zr", 0.6723, 0.6781, 0.6951], ["Sc", 0.2056, 0.8306, 0.8713], ["Sc", 0.6651, 0.4637, 0.934], ["O", 0.8373, 0.185, 0.6717], ["O", 0.4665, 0.927, 0.8535], ["O", 0.5161, 0.5092, 0.6681], ["N", 0.4486, 0.4755, 0.9008], ["N", 0.7541, 0.8261, 0.7291], ["N", 0.6617, 0.3357, 0.6763], ["Zr", 0.9922, 0.1674, 0.9283], ["O", 0.4772, 0.7929, 0.9072], ["Zr", 0.6225, 0.5843, 0.8708], ["O", 0.883, 0.028, 0.8955], ["Zr", 0.8403, 0.3513, 0.6962], ["Zr", 0.1059, 0.4997, 0.8785], ["Zr", 0.0116, 0.6923, 0.6984], ["N", 0.5153, 0.497, 0.9586], ["N", 0.5901, 0.3174, 0.7699], ["O", 0.4573, 0.4458, 0.8417], ["O", 0.1292, 0.7257, 0.7877]]}, "structure_after_r2scan": {"lattice_angstrom": [[9.567, 5.524, 0.0], [-9.567, 5.524, 0.0], [0.0, 0.0, 44.629]], "sites_fractional": [["Ga", 0.0007, 0.5057, 0.6314], ["Ga", 0.1608, 0.8332, 0.6261], ["Ga", 0.9956, 0.0037, 0.6302], ["Ga", 0.1647, 0.3392, 0.6283], ["Ga", 0.3271, 0.6693, 0.6254], ["Ga", 0.3268, 0.1705, 0.6286], ["Ga", 0.4988, 0.5024, 0.6263], ["Ga", 0.663, 0.8368, 0.6283], ["Ga", 0.4944, 0.003, 0.6275], ["Ga", 0.6635, 0.3344, 0.6323], ["Ga", 0.8322, 0.6698, 0.6296], ["Ga", 0.8318, 0.1705, 0.6294], ["N", 0.1599, 0.6671, 0.6127], ["N", 0.3281, 0.0035, 0.6138], ["N", 0.1622, 0.1715, 0.614], ["N", 0.3321, 0.5032, 0.6137], ["N", 0.4965, 0.8368, 0.6135], ["N", 0.4987, 0.334, 0.6145], ["N", 0.6668, 0.6707, 0.6143], ["N", 0.8292, 0.0036, 0.6142], ["N", 0.6638, 0.1694, 0.6153], ["N", 0.8308, 0.5015, 0.6161], ["N", 0.9945, 0.8366, 0.6142], ["N", 0.9979, 0.3384, 0.6151], ["Ga", 0.1646, 0.6659, 0.5698], ["Ga", 0.3328, 0.0008, 0.5703], ["Ga", 0.1659, 0.1671, 0.5707], ["Ga", 0.3329, 0.4997, 0.57], ["Ga", 0.5003, 0.8343, 0.5701], ["Ga", 0.5006, 0.3327, 0.5708], ["Ga", 0.6678, 0.6678, 0.5706], ["Ga", 0.8333, 0.001, 0.5709], ["Ga", 0.6668, 0.1678, 0.5712], ["Ga", 0.8331, 0.5, 0.5718], ["Ga", 0.9985, 0.8339, 0.5707], ["Ga", 0.9996, 0.3343, 0.5711], ["N", 0.0, 0.5, 0.5561], ["N", 0.1667, 0.8333, 0.5561], ["N", 0.0, 0.0, 0.5561], ["N", 0.1667, 0.3333, 0.5561], ["N", 0.3333, 0.6667, 0.5561], ["N", 0.3333, 0.1667, 0.5561], ["N", 0.5, 0.5, 0.5561], ["N", 0.6667, 0.8333, 0.5561], ["N", 0.5, 0.0, 0.5561], ["N", 0.6667, 0.3333, 0.5561], ["N", 0.8333, 0.6667, 0.5561], ["N", 0.8333, 0.1667, 0.5561], ["Ga", 0.0, 0.5, 0.5123], ["Ga", 0.1667, 0.8333, 0.5123], ["Ga", 0.0, 0.0, 0.5123], ["Ga", 0.1667, 0.3333, 0.5123], ["Ga", 0.3333, 0.6667, 0.5123], ["Ga", 0.3333, 0.1667, 0.5123], ["Ga", 0.5, 0.5, 0.5123], ["Ga", 0.6667, 0.8333, 0.5123], ["Ga", 0.5, 0.0, 0.5123], ["Ga", 0.6667, 0.3333, 0.5123], ["Ga", 0.8333, 0.6667, 0.5123], ["Ga", 0.8333, 0.1667, 0.5123], ["N", 0.1667, 0.6667, 0.498], ["N", 0.3333, 1.0, 0.498], ["N", 0.1667, 0.1667, 0.498], ["N", 0.3333, 0.5, 0.498], ["N", 0.5, 0.8333, 0.498], ["N", 0.5, 0.3333, 0.498], ["N", 0.6667, 0.6667, 0.498], ["N", 0.8333, 1.0, 0.498], ["N", 0.6667, 0.1667, 0.498], ["N", 0.8333, 0.5, 0.498], ["N", 0.0, 0.8333, 0.498], ["N", 1.0, 0.3333, 0.498], ["Ga", 0.1667, 0.6667, 0.4541], ["Ga", 0.3333, 1.0, 0.4541], ["Ga", 0.1667, 0.1667, 0.4541], ["Ga", 0.3333, 0.5, 0.4541], ["Ga", 0.5, 0.8333, 0.4541], ["Ga", 0.5, 0.3333, 0.4541], ["Ga", 0.6667, 0.6667, 0.4541], ["Ga", 0.8333, 1.0, 0.4541], ["Ga", 0.6667, 0.1667, 0.4541], ["Ga", 0.8333, 0.5, 0.4541], ["Ga", 0.0, 0.8333, 0.4541], ["Ga", 1.0, 0.3333, 0.4541], ["N", 0.0, 0.5, 0.4398], ["N", 0.1667, 0.8333, 0.4398], ["N", 0.0, 0.0, 0.4398], ["N", 0.1667, 0.3333, 0.4398], ["N", 0.3333, 0.6667, 0.4398], ["N", 0.3333, 0.1667, 0.4398], ["N", 0.5, 0.5, 0.4398], ["N", 0.6667, 0.8333, 0.4398], ["N", 0.5, 0.0, 0.4398], ["N", 0.6667, 0.3333, 0.4398], ["N", 0.8333, 0.6667, 0.4398], ["N", 0.8333, 0.1667, 0.4398], ["Ga", 0.0, 0.5, 0.3959], ["Ga", 0.1667, 0.8333, 0.3959], ["Ga", 0.0, 0.0, 0.3959], ["Ga", 0.1667, 0.3333, 0.3959], ["Ga", 0.3333, 0.6667, 0.3959], ["Ga", 0.3333, 0.1667, 0.3959], ["Ga", 0.5, 0.5, 0.3959], ["Ga", 0.6667, 0.8333, 0.3959], ["Ga", 0.5, 0.0, 0.3959], ["Ga", 0.6667, 0.3333, 0.3959], ["Ga", 0.8333, 0.6667, 0.3959], ["Ga", 0.8333, 0.1667, 0.3959], ["N", 0.1667, 0.6667, 0.3816], ["N", 0.3333, 1.0, 0.3816], ["N", 0.1667, 0.1667, 0.3816], ["N", 0.3333, 0.5, 0.3816], ["N", 0.5, 0.8333, 0.3816], ["N", 0.5, 0.3333, 0.3816], ["N", 0.6667, 0.6667, 0.3816], ["N", 0.8333, 1.0, 0.3816], ["N", 0.6667, 0.1667, 0.3816], ["N", 0.8333, 0.5, 0.3816], ["N", 0.0, 0.8333, 0.3816], ["N", 1.0, 0.3333, 0.3816], ["H", 0.3333, 1.0, 0.3587], ["H", 0.1667, 0.1667, 0.3587], ["H", 0.3333, 0.5, 0.3587], ["H", 0.5, 0.8333, 0.3587], ["H", 0.6667, 0.6667, 0.3587], ["H", 0.6667, 0.1667, 0.3587], ["H", 0.8333, 0.5, 0.3587], ["H", 0.0, 0.8333, 0.3587], ["H", 1.0, 0.3333, 0.3587], ["Ga", 0.0018, 0.498, 0.0075], ["Ga", 0.1673, 0.8315, 0.9972], ["Ga", 0.0035, 0.0005, 0.9966], ["Ga", 0.1693, 0.3312, 0.0008], ["Ga", 0.341, 0.6636, 0.0004], ["Ga", 0.3376, 0.1654, 0.0011], ["Ga", 0.5079, 0.4986, 0.0003], ["Ga", 0.6734, 0.8318, 0.0006], ["Ga", 0.503, 0.9968, 0.0004], ["Ga", 0.6685, 0.3286, 0.0032], ["Ga", 0.8379, 0.6615, 0.9983], ["Ga", 0.8364, 0.1645, 0.9965], ["N", 0.1716, 0.6659, 0.0137], ["N", 0.3347, 0.9963, 0.0139], ["N", 0.1683, 0.1635, 0.0143], ["N", 0.3372, 0.4968, 0.0147], ["N", 0.5047, 0.8317, 0.0148], ["N", 0.5025, 0.3302, 0.0158], ["N", 0.6747, 0.6645, 0.0148], ["N", 0.8401, 0.0021, 0.0132], ["N", 0.6712, 0.1618, 0.0147], ["N", 0.8355, 0.4973, 0.0161], ["N", 0.0013, 0.8326, 0.0125], ["N", 0.0016, 0.3302, 0.0142], ["Ga", 0.1693, 0.669, 0.0584], ["Ga", 0.3336, 0.9996, 0.0577], ["Ga", 0.1662, 0.1652, 0.0578], ["Ga", 0.3341, 0.4996, 0.0582], ["Ga", 0.5012, 0.8337, 0.0582], ["Ga", 0.4995, 0.3331, 0.0588], ["Ga", 0.6679, 0.6665, 0.058], ["Ga", 0.8349, 0.0007, 0.0571], ["Ga", 0.6675, 0.1652, 0.0581], ["Ga", 0.8322, 0.5005, 0.0595], ["Ga", 0.9998, 0.8339, 0.0568], ["Ga", 0.9996, 0.3306, 0.0586], ["N", 0.0, 0.5, 0.0725], ["N", 0.1667, 0.8333, 0.0725], ["N", 0.0, 0.0, 0.0725], ["N", 0.1667, 0.3333, 0.0725], ["N", 0.3333, 0.6667, 0.0725], ["N", 0.3333, 0.1667, 0.0725], ["N", 0.5, 0.5, 0.0725], ["N", 0.6667, 0.8333, 0.0725], ["N", 0.5, 0.0, 0.0725], ["N", 0.6667, 0.3333, 0.0725], ["N", 0.8333, 0.6667, 0.0725], ["N", 0.8333, 0.1667, 0.0725], ["Ga", 0.0, 0.5, 0.1164], ["Ga", 0.1667, 0.8333, 0.1164], ["Ga", 0.0, 0.0, 0.1164], ["Ga", 0.1667, 0.3333, 0.1164], ["Ga", 0.3333, 0.6667, 0.1164], ["Ga", 0.3333, 0.1667, 0.1164], ["Ga", 0.5, 0.5, 0.1164], ["Ga", 0.6667, 0.8333, 0.1164], ["Ga", 0.5, 0.0, 0.1164], ["Ga", 0.6667, 0.3333, 0.1164], ["Ga", 0.8333, 0.6667, 0.1164], ["Ga", 0.8333, 0.1667, 0.1164], ["N", 0.1667, 0.6667, 0.1307], ["N", 0.3333, 1.0, 0.1307], ["N", 0.1667, 0.1667, 0.1307], ["N", 0.3333, 0.5, 0.1307], ["N", 0.5, 0.8333, 0.1307], ["N", 0.5, 0.3333, 0.1307], ["N", 0.6667, 0.6667, 0.1307], ["N", 0.8333, 1.0, 0.1307], ["N", 0.6667, 0.1667, 0.1307], ["N", 0.8333, 0.5, 0.1307], ["N", 0.0, 0.8333, 0.1307], ["N", 1.0, 0.3333, 0.1307], ["Ga", 0.1667, 0.6667, 0.1746], ["Ga", 0.3333, 1.0, 0.1746], ["Ga", 0.1667, 0.1667, 0.1746], ["Ga", 0.3333, 0.5, 0.1746], ["Ga", 0.5, 0.8333, 0.1746], ["Ga", 0.5, 0.3333, 0.1746], ["Ga", 0.6667, 0.6667, 0.1746], ["Ga", 0.8333, 1.0, 0.1746], ["Ga", 0.6667, 0.1667, 0.1746], ["Ga", 0.8333, 0.5, 0.1746], ["Ga", 0.0, 0.8333, 0.1746], ["Ga", 1.0, 0.3333, 0.1746], ["N", 0.0, 0.5, 0.1889], ["N", 0.1667, 0.8333, 0.1889], ["N", 0.0, 0.0, 0.1889], ["N", 0.1667, 0.3333, 0.1889], ["N", 0.3333, 0.6667, 0.1889], ["N", 0.3333, 0.1667, 0.1889], ["N", 0.5, 0.5, 0.1889], ["N", 0.6667, 0.8333, 0.1889], ["N", 0.5, 0.0, 0.1889], ["N", 0.6667, 0.3333, 0.1889], ["N", 0.8333, 0.6667, 0.1889], ["N", 0.8333, 0.1667, 0.1889], ["Ga", 0.0, 0.5, 0.2328], ["Ga", 0.1667, 0.8333, 0.2328], ["Ga", 0.0, 0.0, 0.2328], ["Ga", 0.1667, 0.3333, 0.2328], ["Ga", 0.3333, 0.6667, 0.2328], ["Ga", 0.3333, 0.1667, 0.2328], ["Ga", 0.5, 0.5, 0.2328], ["Ga", 0.6667, 0.8333, 0.2328], ["Ga", 0.5, 0.0, 0.2328], ["Ga", 0.6667, 0.3333, 0.2328], ["Ga", 0.8333, 0.6667, 0.2328], ["Ga", 0.8333, 0.1667, 0.2328], ["N", 0.1667, 0.6667, 0.2471], ["N", 0.3333, 1.0, 0.2471], ["N", 0.1667, 0.1667, 0.2471], ["N", 0.3333, 0.5, 0.2471], ["N", 0.5, 0.8333, 0.2471], ["N", 0.5, 0.3333, 0.2471], ["N", 0.6667, 0.6667, 0.2471], ["N", 0.8333, 1.0, 0.2471], ["N", 0.6667, 0.1667, 0.2471], ["N", 0.8333, 0.5, 0.2471], ["N", 0.0, 0.8333, 0.2471], ["N", 1.0, 0.3333, 0.2471], ["H", 0.3333, 1.0, 0.27], ["H", 0.1667, 0.1667, 0.27], ["H", 0.3333, 0.5, 0.27], ["H", 0.5, 0.8333, 0.27], ["H", 0.6667, 0.6667, 0.27], ["H", 0.6667, 0.1667, 0.27], ["H", 0.8333, 0.5, 0.27], ["H", 0.0, 0.8333, 0.27], ["H", 1.0, 0.3333, 0.27], ["N", 0.5825, 0.5042, 0.7274], ["N", 0.7938, 0.5984, 0.8982], ["Sc", 0.5333, 0.7395, 0.751], ["O", 0.5093, 0.0003, 0.9586], ["O", 0.7488, 0.0048, 0.8373], ["Zr", 0.7853, 0.4061, 0.8695], ["O", 0.02, 0.6137, 0.8536], ["Zr", 0.234, 0.8767, 0.7571], ["O", 0.2516, 0.4944, 0.8494], ["N", 0.6236, 0.2963, 0.9023], ["N", 0.8507, 0.7486, 0.784], ["O", 0.4176, 0.9825, 0.784], ["O", 0.8561, 0.7909, 0.8454], ["O", 0.8338, 0.6771, 0.6727], ["Sc", 0.8228, 0.0052, 0.693], ["O", 0.6719, 0.3216, 0.9625], ["O", 0.7466, 0.1844, 0.7282], ["O", 0.4584, 0.9816, 0.669], ["N", 0.9905, 0.0257, 0.6715], ["O", 0.1439, 0.9833, 0.7773], ["Zr", 0.541, 0.3319, 0.817], ["O", 0.854, 0.6135, 0.9589], ["Zr", 0.984, 0.6506, 0.922], ["N", 0.1745, 0.6876, 0.7275], ["N", 0.1836, 0.6791, 0.9028], ["O", 0.0976, 0.1813, 0.8386], ["Sc", 0.8848, 0.8422, 0.8881], ["N", 0.6336, 0.2337, 0.8397], ["Zr", 0.925, 0.1968, 0.8262], ["Zr", 0.1927, 0.0836, 0.8175], ["N", 0.8457, 0.176, 0.9538], ["Zr", 0.6674, 0.1672, 0.9366], ["O", 0.1658, 0.3253, 0.9593], ["O", 0.9818, 0.1001, 0.7284], ["N", 0.8754, 0.5278, 0.7299], ["Sc", 0.5604, 0.9765, 0.8122], ["O", 0.9903, 0.3267, 0.7908], ["Zr", 0.1903, 0.53, 0.7004], ["O", 0.3555, 0.1739, 0.8493], ["O", 0.9078, 0.0306, 0.7877], ["O", 0.7143, 0.5041, 0.8407], ["Zr", 0.631, 0.9028, 0.8777], ["Zr", 0.5005, 0.1251, 0.8738], ["O", 0.3083, 0.2773, 0.7246], ["O", 0.6791, 0.8146, 0.9605], ["Zr", 0.5353, 0.6776, 0.9351], ["Zr", 0.1455, 0.1909, 0.6934], ["N", 0.6499, 0.8348, 0.671], ["Zr", 0.3319, 0.3411, 0.938], ["Sc", 0.431, 0.59, 0.815], ["O", 0.3813, 0.0437, 0.7286], ["N", 0.1671, 0.8252, 0.9552], ["Zr", 0.7346, 0.5338, 0.7623], ["Zr", 0.2011, 0.006, 0.9305], ["Zr", 0.2803, 0.3358, 0.8691], ["Zr", 0.4941, 0.3455, 0.693], ["O", 0.0259, 0.0244, 0.9543], ["Zr", 0.8998, 0.194, 0.756], ["Zr", 0.3345, 0.8166, 0.9324], ["Zr", 0.5666, 0.1267, 0.7541], ["Zr", 0.0273, 0.5314, 0.76], ["Zr", 0.4754, 0.8234, 0.69], ["O", 0.5864, 0.721, 0.8468], ["Zr", 0.9451, 0.9107, 0.7526], ["N", 0.0111, 0.5161, 0.6746], ["O", 0.3346, 0.2561, 0.795], ["O", 0.3095, 0.6749, 0.666], ["O", 0.0591, 0.8486, 0.9002], ["O", 0.0793, 0.8744, 0.725], ["O", 0.6803, 0.7593, 0.8993], ["N", 0.0329, 0.3817, 0.7299], ["O", 0.1765, 0.3609, 0.6709], ["O", 0.9245, 0.3303, 0.8552], ["Sc", 0.299, 0.9952, 0.6876], ["N", 0.3133, 0.1744, 0.6715], ["O", 0.5732, 0.5291, 0.7923], ["O", 0.9291, 0.452, 0.9077], ["O", 0.3584, 0.5379, 0.7721], ["O", 0.7131, 0.119, 0.7838], ["O", 0.3352, 0.1736, 0.9592], ["O", 0.1378, 0.8913, 0.8349], ["O", 0.1235, 0.3404, 0.8993], ["O", 0.3664, 0.6729, 0.9593], ["O", 0.8752, 0.5147, 0.7915], ["O", 0.2213, 0.1812, 0.9063], ["Zr", 0.7523, 0.8362, 0.8112], ["O", 0.1472, 0.8286, 0.6673], ["Zr", 0.9634, 0.695, 0.8177], ["Zr", 0.412, 0.3958, 0.7598], ["N", 0.5625, 0.7991, 0.795], ["O", 0.4178, 0.637, 0.7128], ["O", 0.5301, 0.9028, 0.7317], ["O", 0.6522, 0.076, 0.8962], ["N", 0.3364, 0.976, 0.9043], ["Zr", 0.6694, 0.6728, 0.6952], ["Sc", 0.2099, 0.8298, 0.8707], ["Sc", 0.67, 0.4626, 0.9342], ["O", 0.8326, 0.1811, 0.6713], ["O", 0.4637, 0.9234, 0.8537], ["O", 0.5136, 0.5025, 0.6678], ["N", 0.4425, 0.4736, 0.9009], ["N", 0.7532, 0.8205, 0.7287], ["N", 0.6597, 0.3319, 0.6756], ["Zr", 0.9905, 0.162, 0.9278], ["O", 0.476, 0.7906, 0.9072], ["Zr", 0.6176, 0.5794, 0.8707], ["O", 0.8799, 0.021, 0.8957], ["Zr", 0.835, 0.3456, 0.6963], ["Zr", 0.1036, 0.4955, 0.8783], ["Zr", 0.0079, 0.6872, 0.6986], ["N", 0.5164, 0.4947, 0.9583], ["N", 0.5829, 0.3111, 0.77], ["O", 0.4528, 0.4402, 0.8419], ["O", 0.1256, 0.7189, 0.7874]]}, "definitions": "The barrier for holes is the channel's valence edge less the insulator's, and that for electrons is the insulator's conduction edge less the channel's. By our own rule, the glass's valence edge passes over one filled level for every 20 anions, which in oxides usually puts it 0.2 to 0.7 eV under the highest, and with nitrogen can put it further. Its conduction edge passes over up to as many empty levels that are spread over fewer than ten atoms.", "run_times": ["r²SCAN and HSE06 on the channel's crystal (4 atoms): 11 s on 16 vCPUs (Intel Xeon).", "melt, quench and vibrations of the glass with PET-MAD, 6 runs (106 atoms): 1,430 to 2,281 s each on 4 vCPUs (AMD EPYC, Intel Xeon).", "r²SCAN relaxation of the glass in the DFT code, 6 runs (106 atoms): 239 to 864 s each on 16 vCPUs (Intel Xeon).", "levels of the glass in the DFT code, once with HSE06 and twice with dielectric-dependent PBE0, 6 runs (106 atoms): 340 to 555 s each on 16 vCPUs (Intel Xeon).", "melt and quench of the insulator on the channel with PET-MAD, 10 runs (282 atoms): 1,358 to 2,262 s each on 16 vCPUs (AMD EPYC).", "r²SCAN relaxation of the stack in the DFT code, 10 runs (372 atoms): 387 to 664 s each on 16 vCPUs (Intel Xeon)."]}